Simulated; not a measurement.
{"formula": "BaLa2Cr2TiO9", "space_group": "Cmmm", "property": "relaxed structure and formation energy", "method": {"name": "r²SCAN+U (U = 1 eV on Cr and 1.4 eV on Ti)", "program": "dft", "known_error": "On oxides and halides with a U in our tests, it missed measured formation enthalpies by 0.03 eV per atom and volumes by 1% on average. Its competing phases and elements may have used one too. Put on one zero, their energies agreed within 0.13 meV per atom in nine of ten, but about one magnetic run in fifty ended in another state."}, "notes": ["A learned potential took the relaxation's first steps, and DFT finished it. No distortion of lower symmetry was looked for, except any that an order of spins or orbitals brings, so the crystal may be unstable against one.", "The hull is built from a list of measured and predicted phases of these elements, in the same method. Most of those were relaxed by a learned potential and then loosely by DFT, which in a few left the potential's cell as it was.", "The energies of the metals with a U, and of O₂, F₂ and Cl₂, each have a shift that is fitted to measured formation enthalpies.", "A label such as O1 counts that element's sites, in the structure's order.", "The formation energy is relative to bcc Ba, double hcp La, Cr's fitted energy, Ti's fitted energy and O₂'s fitted energy.", "Our list of phases has no other structure of this formula, so none was compared.", "The relaxed crystal is itself among the listed phases, one from the Materials Project.", "Its gap is called direct or indirect in the zone of the magnetic cell, which is twice as large as the crystal's primitive cell and folds its bands.", "In our tests on oxides, the gap in r²SCAN with a U missed measured ones by 0.5 eV on average, and was about as often too wide as too narrow.", "r²SCAN+U can choose the wrong magnetic order, or give one to a crystal that really has none."], "structure": {"cell": {"a": 5.571, "b": 16.546, "c": 3.916}, "sites": [["Ba", "2a", 0, 0, 0], ["La", "4i", 0, 0.329, 0], ["Cr", "4j", 0, 0.1672, 0.5], ["Ti", "2c", 0.5, 0, 0.5], ["O", "2b", 0.5, 0, 0], ["O", "4f", 0.25, 0.25, 0.5], ["O", "4i", 0, 0.1738, 0], ["O", "8q", 0.2375, 0.4135, 0.5]], "relaxed_in": "r²SCAN+U (U = 1 eV on Cr and 1.4 eV on Ti)", "before_relaxation": {"source": "a calculated one from the Materials Project", "space_group": "Cmmm", "cell": {"a": 5.641, "b": 16.714, "c": 3.959}, "sites": [["Ba", "2a", 0, 0, 0], ["La", "4i", 0, 0.3285, 0], ["Cr", "4j", 0, 0.167, 0.5], ["Ti", "2c", 0.5, 0, 0.5], ["O", "2b", 0.5, 0, 0], ["O", "4f", 0.25, 0.25, 0.5], ["O", "4i", 0, 0.1748, 0], ["O", "8q", 0.2362, 0.4136, 0.5]]}}, "values": {"formation_energy_eV_per_atom": -3.251, "energy_above_hull_meV_per_atom": 19, "band_gap_eV": 2.32, "gap_is_direct": true, "least_direct_gap_eV": 2.32, "density_g_per_cm3": 6.54, "volume_Å3_per_atom": 12.03, "magnetic_order": "antiferromagnetic", "kind_of_order_is_decided_in_this_method": true, "net_moment_μB_per_formula_unit": 0.0, "dimensions_of_bonding": 3, "is_polar": false, "nearest_neighbours_Å": {"Cr–O": 1.95, "Ti–O": 1.95, "La–O": 2.57, "Ba–O": 2.79}, "neighbours": {"Ba": "12 O (2 at 2.79, 8 at 2.83 and 2 at 2.88 Å) [BaO₁₂ cuboctahedron]", "La": "12 O at 2.57 to 2.83 Å [LaO₁₂ cuboctahedron]", "Cr": "6 O (2 at 1.95, 2 at 1.96 and 2 at 1.98 Å) [CrO₆ octahedron, angles 87 to 95°]", "Ti": "6 O (4 at 1.95 and 2 at 1.96 Å) [TiO₆ octahedron, angles 85 to 95°]", "O1": "2 Ti at 1.96 Å (180° apart), 2 Ba at 2.79 Å and 2 La at 2.83 Å", "O2": "2 Cr at 1.95 Å (180° apart) and 4 La at 2.74 Å", "O3": "2 Cr at 1.96 Å (174° apart), 3 La (1 at 2.57 and 2 at 2.79 Å) and 1 Ba at 2.88 Å", "O4": "1 Ti at 1.95 Å, 1 Cr at 1.98 Å (Ti–O–Cr 175°), 2 La at 2.74 Å and 2 Ba at 2.83 Å"}, "shortest_distances_of_other_pairs_Å": {"La–Cr": 3.32, "Ba–Cr": 3.39, "Ba–Ti": 3.4, "La–Ti": 3.44, "La–La": 3.82, "Cr–Cr": 3.91, "Ba–Ba": 3.92, "Ti–Ti": 3.92, "Cr–Ti": 3.93, "Ba–La": 3.97}, "lowest_mixture_of_other_formulas": [{"formula": "LaCrO3", "space_group": "Pnma", "share_of_atoms": 0.667, "formation_energy_eV_per_atom": -3.199, "structure_is_from": "the Materials Project"}, {"formula": "BaTiO3", "space_group": "R3m", "share_of_atoms": 0.333, "formation_energy_eV_per_atom": -3.412, "structure_is_from": "the Materials Project"}], "energy_above_that_mixture_meV_per_atom": 19}, "notes_on_the_results": {"notes": ["Through its 12 O, Ba shares faces with 2 Ba, 4 La, 4 Cr and 4 Ti, and corners with 2 Ba and 10 La. Through its 12 O, La shares faces with 2 Ba, 4 La, 6 Cr and 2 Ti, and corners with 5 Ba and 7 La. Through its 6 O, Cr shares faces with 2 Ba and 6 La, and corners with 4 Cr (Cr–O–Cr 174 to 180°) and 2 Ti. Through its 6 O, Ti shares faces with 4 Ba and 4 La, and corners with 4 Cr and 2 Ti (Ti–O–Ti 180°).", "Occupations of the d shells' natural orbitals, out of 1 for each spin, with U = 1 eV on Cr and 1.4 eV on Ti: Cr, majority 0.98 × 2, 0.97, 0.30 × 2 and minority 0.24 × 2, 0.12, 0.11 × 2; Ti, 0.29 × 2, 0.19, 0.18 × 2 in both spins."]}, "run_times": {"relaxation_and_ground_state": ["r²SCAN+U single point, 12 runs: from 10 s (15 atoms, 48 k-points, light settings) to 28 s (30 atoms, 24 k-points, spin-polarised, light settings) on 4 vCPUs (AMD EPYC), summing to 4.0 min.", "r²SCAN+U single point, 7 runs (spin-polarised): from 12 s (30 atoms, 30 k-points, light settings) to 23 s (30 atoms, 120 k-points) on 16 vCPUs (AMD EPYC), summing to 1.8 min.", "r²SCAN+U relaxation, 3 runs (spin-polarised, 6 steps): from 12 s (15 atoms, 48 k-points) to 26 s (30 atoms, 24 k-points) on 16 vCPUs (AMD EPYC), summing to 56 s.", "r²SCAN+U single point with band energies, 2 runs (30 atoms, 120 k-points, spin-polarised): 28 s (bands at 5 k-points) and 45 s (bands at 52 k-points) on 16 vCPUs (AMD EPYC).", "Together these used 78 vCPU-minutes."]}}